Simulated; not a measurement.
{"formula": "Be2GeSiAs4", "space_group": "I-4", "property": "point defect", "of": {"defect": "Be vacancy", "site": ["Be", "2a", 0, 0, 0]}, "method": {"name": "DD-RSH-CAM supercell at one k-point, with the atoms held where r²SCAN left them after a search in PBEsol, and corrected for its size", "program": "VASP 6.6.1, with our DFT code for the band gap and the permittivities, our DFT code for the step to the valence-band top, and pydefect 0.10.1 for the correction", "known_error": "This sort of defect wasn't checked systematically, but donors' levels deeper than 0.1 eV were 0.4 eV from measured ones on average, and anion vacancies' 0.2 eV. Any check of this hybrid's levels against measurement, here or in the notes, used r²SCAN's step from the supercell's highest filled level to the valence-band top. None was repeated with the hybrid's own step, which is used here. That step is calculated in our DFT code, and is taken to be the same in VASP."}, "notes": ["At a charge of 0 or above, the vacancy's holes can bond the anions around it in many ways. So further starting structures brought those anions together, or moved one towards the empty site. The most promising new structures, if any, were also relaxed in r²SCAN, and count where it finds them clearly lower. A still lower one isn't ruled out.", "Each charge's spin was chosen at a k-point that splits degenerate levels, and in PBEsol unless another came close there, so a higher one may be the true one."], "caution": "Some of these results are doubtful; see the notes after them.", "structure": {"cell": {"a": 5.367, "c": 10.745}, "sites": [["Be", "2a", 0, 0, 0], ["Be", "2c", 0, 0.5, 0.25], ["Ge", "2b", 0, 0, 0.5], ["Si", "2d", 0, 0.5, 0.75], ["As", "8g", 0.2274, 0.2441, 0.1273]], "relaxed_in": "r²SCAN", "starting_structure": "a calculated one from the Open Quantum Materials Database"}, "values": {"host_band_gap_eV": 1.29, "stable_charges": null, "transition_levels": [{"charges": "0/-1", "above_valence_band_eV": null, "below_conduction_band_eV": null}, {"charges": "-1/-2", "above_valence_band_eV": 0.73, "below_conduction_band_eV": 0.56}]}, "ground_state": {"method": "r²SCAN", "program": "our DFT code", "energy_above_hull_meV_per_atom": 0, "magnetic_order": "none"}, "notes_on_the_results": {"notes": ["Charges from +4 to −2 were calculated, in a supercell of 48 atoms whose images lie 10.0 Å apart. There, at one mean-value k-point, away from Γ, VASP relaxed 34 defect structures with PBEsol, and then, with r²SCAN, the best at each charge that the defect held. A relaxation stops, often at its first step in the second functional, once it is predicted to gain under 4 meV more in the first or 8 meV in the second, and that gain is counted. One that runs out of steps may have up to 50 meV left. The size correction (after Kumagai and Oba) uses a static permittivity of 11.3 to 11.6 by axis. Of two sites it is on the one that is lowest at a charge of −2, by 0.01 eV in PBEsol. Its other charges were started only there, and on another site its levels may differ.", "VASP then ran DD-RSH-CAM on six of the defect's structures and on the perfect cell, with the atoms held. Those are the states that were stable in r²SCAN or might become so, and the hybrid hasn't tested any other charge. The valence-band top is the perfect cell's highest level, moved by DD-RSH-CAM's own step from its k-point to the true top, and the gap of 1.3 eV is DD-RSH-CAM's by our DFT code. The step from the perfect cell's highest filled level to the valence-band top is 0.62 eV, by two DD-RSH-CAM runs in our DFT code on r²SCAN's structures: the perfect supercell at its one k-point, and the crystal's own cell on a k-mesh. Having only one k-point shifts that level, usually downwards through the exact exchange, and counting the step from it cancels that error. DD-RSH-CAM's share of exact exchange falls from 100% at short range to 10% at long range, which is the inverse of the crystal's electronic permittivity, and is half way between at 0.4 Å.", "A carrier that is widely spread in r²SCAN isn't shown to be localised in the hybrid. In so small a cell its exchange with itself and the size correction then make its level too deep, so that isn't settled. In our tests such acceptors came out 0.15 to 0.35 eV deeper than measured.", "A hybrid can put a charge's structures and spins in another order than r²SCAN does, and tends to favour bonds between anions. So any other one that r²SCAN had relaxed was to be repeated too, if by r²SCAN's differences of energy it would come within 0.2 eV of being stable in DD-RSH-CAM, within 0.5 eV at a charge that DD-RSH-CAM hadn't yet run, or within 0.8 eV where it has more such bonds than r²SCAN's choice. That added two runs, at a charge of +1 and 0, but none of them changes the stable states.", "The level (0/−1) isn't settled, and came out 0.20 eV above the valence-band top and 1.09 eV below the conduction-band bottom. (−1/−2) lies 0.73 eV above the valence-band top and 0.56 eV below the conduction-band bottom.", "Counting from the valence-band top, the study from r²SCAN's energies, in HSE06's gap of 1.3 eV, has (0/−1) not settled; (−1/−2) at 0.72 eV. That puts (−1/−2) 0.53 eV below HSE06's conduction-band bottom.", "At a charge of −2, its 4 nearest As (at first 2.25 Å away) move about 0.1 Å inwards. At a charge of −1, with one unpaired electron and 55% of the atoms' spin on two As, its 4 nearest As (at first 2.25 Å away) move about 0.1 Å inwards. At a charge of 0, with two unpaired electrons and 61% of the atoms' spin on four As, its 4 nearest As (at first 2.25 Å away) move about 0.05 Å inwards.", "Separate calculations, on this crystal or similar ones, suggest that, at a charge of +3 or +2, the vacancy may have a lower structure than this search found, in which an atom of another element has left its own site for the empty one. So the values that this is estimated to change most aren't given, and others may be off by some tenths of an eV. The other values and notes are for the structures that were found, which may persist behind a barrier that wasn't calculated.", "The remaining notes are on the crystal's structure and ground state.", "At its size, the gap in r²SCAN is typically 20 to 40% too narrow, by our tests, and can be under half the real one."]}, "run_times": {"this_property": ["Our DFT code, r²SCAN DFPT permittivity and Born charges with their ground state (8 atoms, 128 k-points, 432-point k-mesh for the density and further k-points of its own for the field's response): 68 s on 16 vCPUs (AMD EPYC).", "Our DFT code, RPA@r²SCAN dielectric matrix at one q-point with its ground state (8 atoms, 4 k-points, 646 empty bands, 150 eV screening cutoff): 13 s on 16 vCPUs (AMD EPYC).", "Our DFT code, DD-RSH-CAM single point (8 atoms, 5×5×5 k-mesh): 60 s on 16 vCPUs (AMD EPYC).", "Our DFT code, DD-RSH-CAM's screened stand-in single point with band energies (8 atoms, 5×5×5 k-mesh, bands at 2 k-points): 88 s on 16 vCPUs (AMD EPYC).", "Our DFT code, r²SCAN single point (8 atoms, 75 k-points): 5 s on 4 vCPUs (AMD EPYC).", "Our DFT code, HSE06 single point with band energies (8 atoms, 5×5×5 k-mesh, bands at 2 k-points): 59 s on 16 vCPUs (AMD EPYC).", "Our DFT code, r²SCAN single point with band energies (8 atoms, 128 k-points, bands at 4 k-points): 10 s on 4 vCPUs (AMD EPYC).", "Our DFT code, r²SCAN DFPT Γ-point phonons, permittivity and Born charges with their ground state (8 atoms, 128 k-points, 432-point k-mesh for the density and further k-points of its own for the field's response): 75 s on 16 vCPUs (AMD EPYC).", "pydefect, finite-size charge corrections, 40 runs: 2 to 5 s each on 4 vCPUs (AMD EPYC), summing to 85 s.", "Our DFT code, DD-RSH-CAM single point of the perfect supercell for the step to the valence-band top (48 atoms, 1 k-point): 9 s on 16 vCPUs (Intel Xeon).", "Our DFT code, DD-RSH-CAM single point with band edges for the step to the valence-band top (8 atoms, 125 k-points): 9 s on 16 vCPUs (Intel Xeon).", "Its runs, timed or not, include those on the perfect crystal, and the semilocal search for the defect's structures."]}}